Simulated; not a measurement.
{"formula": "Mn3Al2Si3O12", "space_group": "Ia-3d", "property": "the elastic constants, and the bulk, shear and Young's moduli", "method": {"name": "small strains, starting from the crystal as relaxed in LDA", "program": "our DFT code", "run_in": "LDA", "as_run": ["Our DFT code strained the relaxed crystal, in LDA."], "in_general": "The cell is strained slightly along each independent direction, its atoms are relaxed, and the elastic constants are read from the stresses, in the ground state's own method and magnetic order. The moduli are Hill's means for a dense polycrystal at 0 K. They say how a perfect crystal gives at first, and nothing of when it yields or breaks. Our DFT code, VASP or ABINIT gives the forces and stresses, and our own scripts fit the constants to them. Outside our DFT code they also relax the atoms, and they correct VASP's stress for its cutoff."}, "notes": ["Our DFT code strained the relaxed crystal, in LDA."], "values": {"bulk_modulus_in_GPa": 182, "shear_modulus_in_GPa": 88, "Young's_modulus_in_GPa": 227}, "structure": {"cell": {"a": 11.477}, "sites": [["Mn", "24c", 0.125, 0, 0.25], ["Al", "16a", 0, 0, 0], ["Si", "24d", 0.375, 0, 0.25], ["O", "96h", 0.0342, 0.0493, 0.6521]], "relaxed_in": "LDA", "starting_structure": "a measured one from the Crystallography Open Database"}, "notes_on_the_results": {"notes": ["Elastic constants in GPa (atoms relaxed under strains of about 1%, averaged over magnetic domains): C₁₁ = 307, C₁₂ = 120, C₄₄ = 84.7.", "A polycrystal, by Hill's mean: bulk modulus 182 GPa, shear modulus 88.0 GPa, Young's modulus 227 GPa, Poisson's ratio 0.29."]}, "run_times": {"this_calculation": ["Our DFT code, LDA relaxation in a fixed cell for the elastic constants, 5 runs (80 atoms, 3×3×3 k-mesh, spin-polarised): from 61 s (4 steps) to 6.5 min (5 steps) on 16 vCPUs (AMD EPYC), summing to 16 min."]}}